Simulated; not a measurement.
{"series": "The Ba–Bi system: Hall coefficients", "what_changes": "the structure, and the share of Bi where the formulas differ", "about": "These values are gathered from the members' own records, and the series may have further members that aren't given here. A pair of members is compared in the methods that have both. The methods disagree on it if two put it in opposite orders, each by more than any stated margin, and it's otherwise too close to tell if one is within that margin. Signs are counted likewise. A percentage is null where the mean size is within the margin. Agreement between methods doesn't show that they're right.", "quantities": [{"quantity": "the mean weak-field Hall coefficient at 295 K, for equal mean free paths, in 1e-10 m³/C", "methods_and_checks": ["Plane-wave PAW DFT, on perfect crystals at zero pressure, some of which may really be disordered, or stable only at another pressure or temperature. The main method is r²SCAN. Every method takes the main one's 0 K lattice. The transport is semiclassical, and the scattering isn't calculated: all states are assumed to have equal paths. The mean is a third of the Hall tensor's trace, and is negative for electrons. Our Hall coefficients missed their lab check, which was fixed beforehand for equal paths. In 15 nonmagnetic compounds at room temperature, two of them silicides and none an aluminide, the main method's differed from the measured ones by a median 59%, with one sign wrong, and 5 of 14 elements' signs were wrong too. For equal times the compounds' differed by 57%, with no sign wrong. With the phonons' own scattering they differed by 39%, with no sign wrong, in the 14 that gave a value. Most of the measurements are of films or were read off figures, and three doubtful ones were left out. Other studies of three of our worst misses, which we looked for only afterwards, differ from those used by up to tenfold and lie nearer to ours, so these figures may overstate our errors up to twofold."], "members": [{"member": "Ba2Bi (I4/mmm)", "note": "Dispersion may matter to its structure, and was left out, so any weakly bound layers or chains may lie too far apart. The mean Hall coefficient's sign depends on the scattering: r²SCAN's for equal paths is the opposite of that for equal times, and so may be wrong. In r²SCAN its bands' parts of the mean Hall coefficient for equal paths nearly cancel, so unequal scattering could change even its sign. In r²SCAN its ρλ differs 16-fold between directions, so a polycrystal's Hall coefficient can lie far from this mean.", "r²SCAN": -9.6, "PBEsol": -7.03, "LAK": -13.7, "HSE06": -6.74, "r²SCAN with spin–orbit coupling": -22.0}, {"member": "Ba4Bi3 (I-43d)", "note": "Dispersion may matter to its structure, and was left out, so any weakly bound layers or chains may lie too far apart. In HSE06 the program warned of a possible lower state, with a gap or unpaired spins, though true metals can get that warning too. None was searched for.", "r²SCAN": 14.7, "PBEsol": 14.5, "LAK": 14.8, "HSE06": 16.4, "r²SCAN with spin–orbit coupling": 23.6}, {"member": "Ba2Bi3 (Immm)", "note": "Dispersion may matter to its structure, and was left out, so any weakly bound layers or chains may lie too far apart. For a field along at least one axis, the Hall coefficient's sign depends on the scattering. In r²SCAN its ρλ differs 16-fold between directions, so a polycrystal's Hall coefficient can lie far from this mean.", "r²SCAN": 14.2, "PBEsol": 12.1, "LAK": 13.3, "HSE06": 11.2, "r²SCAN with spin–orbit coupling": 0.239}, {"member": "BaBi3 (Pm-3m)", "note": "Dispersion may matter to its structure, and was left out, so any weakly bound layers or chains may lie too far apart. Its lattice has imaginary harmonic phonons at 295 K in r²SCAN and RPBE, of up to 3.3i meV. Whether the real crystal keeps this structure wasn't calculated. In r²SCAN and RPBE the program warned that its phonons hadn't converged with their meshes. In r²SCAN its bands' parts of the mean Hall coefficient for equal paths nearly cancel, so unequal scattering could change even its sign.", "r²SCAN": 1.27, "PBEsol": 1.53, "LAK": 1.35, "HSE06": 1.36, "r²SCAN with spin–orbit coupling": 4.59}], "agreement": {"margin": 0.05, "all methods": {"on_each_member's_sign": {"agree": 4, "disagree": 0}, "on_each_pair's_order": {"agree": 5, "disagree": 1}}, "PBEsol against r²SCAN": {"on_each_member's_sign": {"agree": 4, "disagree": 0}, "on_each_pair's_order": {"agree": 6, "disagree": 0}, "mean_difference": 0.133, "mean_absolute_difference_as_percent_of_the_mean_size": 12.9, "mean_absolute_difference_in_changes_between_members_as_percent_of_their_mean_size": 16.9}, "LAK against r²SCAN": {"on_each_member's_sign": {"agree": 4, "disagree": 0}, "on_each_pair's_order": {"agree": 6, "disagree": 0}, "mean_difference": -1.2, "mean_absolute_difference_as_percent_of_the_mean_size": 13.0, "mean_absolute_difference_in_changes_between_members_as_percent_of_their_mean_size": 15.8}, "HSE06 against r²SCAN": {"on_each_member's_sign": {"agree": 4, "disagree": 0}, "on_each_pair's_order": {"agree": 6, "disagree": 0}, "mean_difference": 0.412, "mean_absolute_difference_as_percent_of_the_mean_size": 19.2, "mean_absolute_difference_in_changes_between_members_as_percent_of_their_mean_size": 22.4}, "r²SCAN with spin–orbit coupling against r²SCAN": {"on_each_member's_sign": {"agree": 4, "disagree": 0}, "on_each_pair's_order": {"agree": 5, "disagree": 1}, "mean_difference": -3.54, "mean_absolute_difference_as_percent_of_the_mean_size": 97.0, "mean_absolute_difference_in_changes_between_members_as_percent_of_their_mean_size": 98.2}}}, {"quantity": "the mean weak-field Hall coefficient at 295 K, for equal relaxation times, in 1e-10 m³/C", "methods_and_checks": ["Plane-wave PAW DFT, on perfect crystals at zero pressure, some of which may really be disordered, or stable only at another pressure or temperature. The main method is r²SCAN. Every method takes the main one's 0 K lattice. The transport is semiclassical, and the scattering isn't calculated: all states are assumed to have equal times. The mean is a third of the Hall tensor's trace, and is negative for electrons. Our Hall coefficients missed their lab check, which was fixed beforehand for equal paths. In 15 nonmagnetic compounds at room temperature, two of them silicides and none an aluminide, the main method's differed from the measured ones by a median 59%, with one sign wrong, and 5 of 14 elements' signs were wrong too. For equal times the compounds' differed by 57%, with no sign wrong. With the phonons' own scattering they differed by 39%, with no sign wrong, in the 14 that gave a value. Most of the measurements are of films or were read off figures, and three doubtful ones were left out. Other studies of three of our worst misses, which we looked for only afterwards, differ from those used by up to tenfold and lie nearer to ours, so these figures may overstate our errors up to twofold."], "members": [{"member": "Ba2Bi (I4/mmm)", "note": "Dispersion may matter to its structure, and was left out, so any weakly bound layers or chains may lie too far apart. The mean Hall coefficient's sign depends on the scattering: r²SCAN's for equal paths is the opposite of that for equal times, and so may be wrong. In r²SCAN its bands' parts of the mean Hall coefficient for equal paths nearly cancel, so unequal scattering could change even its sign. In r²SCAN its ρλ differs 16-fold between directions, so a polycrystal's Hall coefficient can lie far from this mean.", "r²SCAN": 12.1, "PBEsol": 5.98, "LAK": 8.44, "HSE06": 16.8, "r²SCAN with spin–orbit coupling": 0.723}, {"member": "Ba4Bi3 (I-43d)", "note": "Dispersion may matter to its structure, and was left out, so any weakly bound layers or chains may lie too far apart. In HSE06 the program warned of a possible lower state, with a gap or unpaired spins, though true metals can get that warning too. None was searched for.", "r²SCAN": 49.6, "PBEsol": 54.4, "LAK": 49.5, "HSE06": 48.9, "r²SCAN with spin–orbit coupling": 64.2}, {"member": "Ba2Bi3 (Immm)", "note": "Dispersion may matter to its structure, and was left out, so any weakly bound layers or chains may lie too far apart. For a field along at least one axis, the Hall coefficient's sign depends on the scattering. In r²SCAN its ρλ differs 16-fold between directions, so a polycrystal's Hall coefficient can lie far from this mean.", "r²SCAN": 5.99, "PBEsol": 6.07, "LAK": 6.21, "HSE06": 2.87, "r²SCAN with spin–orbit coupling": 1.04}, {"member": "BaBi3 (Pm-3m)", "note": "Dispersion may matter to its structure, and was left out, so any weakly bound layers or chains may lie too far apart. Its lattice has imaginary harmonic phonons at 295 K in r²SCAN and RPBE, of up to 3.3i meV. Whether the real crystal keeps this structure wasn't calculated. In r²SCAN and RPBE the program warned that its phonons hadn't converged with their meshes. In r²SCAN its bands' parts of the mean Hall coefficient for equal paths nearly cancel, so unequal scattering could change even its sign.", "r²SCAN": 1.31, "PBEsol": 1.55, "LAK": 1.32, "HSE06": 1.4, "r²SCAN with spin–orbit coupling": 4.57}], "agreement": {"margin": 0.05, "all methods": {"on_each_member's_sign": {"agree": 4, "disagree": 0}, "on_each_pair's_order": {"agree": 3, "disagree": 3}}, "PBEsol against r²SCAN": {"on_each_member's_sign": {"agree": 4, "disagree": 0}, "on_each_pair's_order": {"agree": 5, "disagree": 1}, "mean_difference": -0.25, "mean_absolute_difference_as_percent_of_the_mean_size": 16.3, "mean_absolute_difference_in_changes_between_members_as_percent_of_their_mean_size": 21.8}, "LAK against r²SCAN": {"on_each_member's_sign": {"agree": 4, "disagree": 0}, "on_each_pair's_order": {"agree": 6, "disagree": 0}, "mean_difference": -0.883, "mean_absolute_difference_as_percent_of_the_mean_size": 5.8, "mean_absolute_difference_in_changes_between_members_as_percent_of_their_mean_size": 7.8}, "HSE06 against r²SCAN": {"on_each_member's_sign": {"agree": 4, "disagree": 0}, "on_each_pair's_order": {"agree": 6, "disagree": 0}, "mean_difference": 0.242, "mean_absolute_difference_as_percent_of_the_mean_size": 12.5, "mean_absolute_difference_in_changes_between_members_as_percent_of_their_mean_size": 16.1}, "r²SCAN with spin–orbit coupling against r²SCAN": {"on_each_member's_sign": {"agree": 4, "disagree": 0}, "on_each_pair's_order": {"agree": 3, "disagree": 3}, "mean_difference": 0.383, "mean_absolute_difference_as_percent_of_the_mean_size": 49.5, "mean_absolute_difference_in_changes_between_members_as_percent_of_their_mean_size": 57.1}}}, {"quantity": "the transverse magnetoresistance at 295 K, in 10 T and for a path of 10 nm, in %", "methods_and_checks": ["Plane-wave PAW DFT, on perfect crystals at zero pressure, some of which may really be disordered, or stable only at another pressure or temperature. The main method is r²SCAN. Every method takes the main one's 0 K lattice. The transport is semiclassical, and the scattering isn't calculated: all states are assumed to have equal paths. It's a mean over three axes at right angles, and has no lab check."], "members": [{"member": "Ba2Bi (I4/mmm)", "note": "Dispersion may matter to its structure, and was left out, so any weakly bound layers or chains may lie too far apart.", "r²SCAN": 4.9, "PBEsol": 4.1, "LAK": 4.9, "HSE06": 5.6, "r²SCAN with spin–orbit coupling": 5.2}, {"member": "Ba4Bi3 (I-43d)", "note": "Dispersion may matter to its structure, and was left out, so any weakly bound layers or chains may lie too far apart. In HSE06 the program warned of a possible lower state, with a gap or unpaired spins, though true metals can get that warning too. None was searched for.", "r²SCAN": 1.4, "PBEsol": 1.6, "LAK": 1.4, "HSE06": 0.95, "r²SCAN with spin–orbit coupling": 3.3}, {"member": "Ba2Bi3 (Immm)", "note": "Dispersion may matter to its structure, and was left out, so any weakly bound layers or chains may lie too far apart.", "r²SCAN": 2.2, "PBEsol": 2.2, "LAK": 2.0, "HSE06": 2.6, "r²SCAN with spin–orbit coupling": 1.1}, {"member": "BaBi3 (Pm-3m)", "note": "Dispersion may matter to its structure, and was left out, so any weakly bound layers or chains may lie too far apart. Its lattice has imaginary harmonic phonons at 295 K in r²SCAN and RPBE, of up to 3.3i meV. Whether the real crystal keeps this structure wasn't calculated. In r²SCAN and RPBE the program warned that its phonons hadn't converged with their meshes.", "r²SCAN": 2.1, "PBEsol": 2.0, "LAK": 2.1, "HSE06": 2.0, "r²SCAN with spin–orbit coupling": 1.7}], "agreement": {"margin": 0.01, "all methods": {"on_each_member's_sign": {"agree": 4, "disagree": 0}, "on_each_pair's_order": {"agree": 3, "disagree": 3}}, "PBEsol against r²SCAN": {"on_each_member's_sign": {"agree": 4, "disagree": 0}, "on_each_pair's_order": {"agree": 6, "disagree": 0}, "mean_difference": -0.175, "mean_absolute_difference_as_percent_of_the_mean_size": 10.4, "mean_absolute_difference_in_changes_between_members_as_percent_of_their_mean_size": 29.2}, "LAK against r²SCAN": {"on_each_member's_sign": {"agree": 4, "disagree": 0}, "on_each_pair's_order": {"agree": 5, "disagree": 1}, "mean_difference": -0.05, "mean_absolute_difference_as_percent_of_the_mean_size": 1.9, "mean_absolute_difference_in_changes_between_members_as_percent_of_their_mean_size": 5.7}, "HSE06 against r²SCAN": {"on_each_member's_sign": {"agree": 4, "disagree": 0}, "on_each_pair's_order": {"agree": 6, "disagree": 0}, "mean_difference": 0.137, "mean_absolute_difference_as_percent_of_the_mean_size": 15.6, "mean_absolute_difference_in_changes_between_members_as_percent_of_their_mean_size": 37.3}, "r²SCAN with spin–orbit coupling against r²SCAN": {"on_each_member's_sign": {"agree": 4, "disagree": 0}, "on_each_pair's_order": {"agree": 3, "disagree": 3}, "mean_difference": 0.175, "mean_absolute_difference_as_percent_of_the_mean_size": 34.9, "mean_absolute_difference_in_changes_between_members_as_percent_of_their_mean_size": 91.5}}}]}